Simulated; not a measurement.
{"film": "Rh", "face": "Rh(111)", "precursor": "Rh(acac)(CO)2", "co_reactants": ["HCHO"], "abbreviations": {"Hacac": "acetylacetone (enol), C5H8O2", "acac": "acetylacetonate, C5H7O2"}, "about": "A calculated cycle of thermal atomic layer deposition (ALD), in growth on one face of the film itself, so it says nothing of nucleation on another material. Its values are calculated, and use a measurement only where they say so. The precursor and the process may never have been tried, and volatility wasn't calculated. * marks an adsorbed species, (g) a gas and (s) a solid. Formulas show which atoms are joined, and no multiple bonds.", "caveat": "In rev-vdW-DF2's tests of this slab with Cl, CO and an adatom, a finer k-mesh than the energies' moved an energy of adsorption by up to 0.01 eV (0.6%), a wider cell (where the site was the same) by 0.04 eV (2.1%), and more held layers by 0.06 eV (3.0%), where the percentages are of those energies' mean size. The clean slab has no moment in rev-vdW-DF2, but r²SCAN+rVV10 has a magnetic state that is 3 meV an atom lower, which isn't used.", "series": ["Thermal ALD on Rh(111) with HCHO, in which the metal's precursor changes", "Thermal ALD on Rh(111) from Rh(acac)(CO)2, in which the co-reactant changes", "Thermal ALD from Rh(acac)(CO)2 and HCHO, in which the film or its face changes"], "conditions": "Rh(acac)(CO)2 at 10 Pa for 2 s, then HCHO at 100 Pa for 10 s, each followed by 5 s in vacuum.", "method": {"slab": "The slab was cut from the crystal at rev-vdW-DF2's lattice (a = 3.811 Å), and is 6.6 Å thick, with its lowest 50% of atoms held.", "dft": "Plane-wave PAW DFT in our DFT code. Each adsorbed fragment and each step was calculated alone on a slab about 11 to 14 Å wide. Learned potentials proposed poses and paths, and rev-vdW-DF2 gave the structures and the adsorbates' harmonic vibrations. r²SCAN+rVV10, optB88-vdW and RPBE are single points on those. optB88-vdW is close kin to rev-vdW-DF2, so their agreement shows little. RPBE has no dispersion, and can leave a molecule unbound on those structures, which acts as a false barrier to its landing, so its kinetics means little for bulky precursors.", "network": "The steps were listed by rule: the loss of each ligand, the scissions of small fragments, chosen transfers of H and of ligands, and the ways to volatile products. A step outside that list may be faster. A metal complex or silane that any of our cycles doses is taken only in the pose in which it lands, even where a step makes it on the face. Some have a form that is lower by 0.2 to about 2 eV, so such a step can be far too slow. A larger ligand breaks down only by the one or two routes that a rough search with the learned potential PET-MAD found easiest, and takes H in one order. That choice matters: for one Ru precursor, adding other cycles' carbon fragments cut the growth 7 to 600 times, and the precursor's own deposition thousands of times.", "rates": "Harmonic transition-state theory, on the adsorbates' own modes less a saddle's lowest, with those under 50 cm⁻¹ raised to that, and ideal gases with their full entropy. There's no tunnelling, and equivalent paths count once. Diffusion and a molecule's landing in its adsorbed state are assumed to have no barrier. An atom joins or leaves a solid, with no barrier, as a bare adatom. On a flat face a lone one usually lies well above the solid, so the last ligand may leave more easily at a real step or island. A metal atom can also do so with one of the face's O, as at a kink, and in a further run with one halogen. Either can give etching, which may or may not be real. Where DFT's layers of a compound film's own elements, or of Al or Zn, gather into islands, atoms also pass straight between those and the solids, which can speed etching as well as growth, though a step's values are a lone adatom's. Other atoms first have to leave theirs.", "simulation": "Our own mean-field rate equations, with 15 sites a nm² and nothing fitted to measurements, ran from the clean face for up to 100 cycles. Residues can go on building up for thousands, so even a growth that isn't marked as still changing may later fall, or stop. By-products never return, one with a metal, Si or B but no C or H leaves no faster than its vapour pressure in that functional allows (where it isn't also a reactant, and the calculated solids and 100 Pa of O2 can make it up; RPBE's is often many powers of ten above the others', and can give false etching), and the face keeps its structure. In a cycle, residues stay on top and block the face, and a solid that their chemical potentials favour is only noted. The precursor was also run by itself, on the steps that all its cycles on this face share, and once more with its metal's carbides, nitrides, oxides and phosphides free to grow and one atomic layer of the film within reach. Any carbon of its own can also become graphite, with no barrier, in a third such run, and in no other. In those three its own O, and its N except on a nitride, are crowded as its other fragments are. No other solid has a surface of its own, so the model can miss the growth of an oxide that ends a real window. The cycles ended sooner only where they repeated exactly, or were very slow to integrate. Any others are marked as still changing if their deposit varied by over 5% plus 0.005 atoms a nm² in the last 30, unless they swing. A swing's mean can depend on the time steps. Bare foreign adatoms that are under 1e-20 a site name no solid, unless the face also holds islands of them, or bare carbon chains.", "crowding": "A fragment's binding weakens as in DFT's layers of it, or of one with the same two or more atoms other than H, and steeply beyond the densest, which a small cell can make too sharp for a large ligand. Any other, and NH3, is raised by the layer's spreading pressure times its van der Waals footprint, and if it's volatile by at most its binding. Any attraction in DFT's layers is left out, unless single atoms gather into islands. A gas with a calculated vapour pressure counts as volatile above 1e-4 Pa, a sharp switch that can itself start or stop the growth. Only this cycle's own layers lend their curves, so another cycle on this face may crowd the same fragment differently. A molecule that may lie on top of the layer takes almost no room, so one that evaporates slowly can pile up past a layer. A metal complex's saddle is raised as its reactants are, and any other by the mean of its two sides. There are no hydrogen bonds between unlike species, so NH3 and H2O are hindered too much. In 5678 of our rev-vdW-DF2 calculations of a fragment or a saddle in a layer of another, made after this rule was chosen, the mean rise was 0.52 eV, and 0.80 eV by this rule, whose mean error was 0.50 eV (77% of the rises' mean size). 40% of those layers were of O, CO, Cl or F, and 75% on pure metals. A full layer can jam, since a step's products need their whole size in it, which can give a false lack of growth. Growth can be very sensitive to those sizes: making one residue 7% smaller cut one cycle's a hundredfold, and giving fragments that differ only in H their own sizes, in place of one, moved some onsets by over 200 K, in several functionals alike. The model also assumes that H crowds only H, that bare metal atoms crowd only each other, that a co-reactant's own O, N, halogen, Si, B, Al or Zn species crowd only each other (but for O beside a halide or oxide precursor), and that all the rest crowd each other. In DFT's layers those groups do crowd each other. The assumption stands in for a real layer's defects and for reactions on top of it, so the groups' amounts can add up to more than a real face holds. One further run has a single group. Where a layer was calculated in two cells, and its lone fragment binds more strongly in the wider one than in the narrower, that gain is left out, as is any smaller repulsion."}, "checks_against_measurements": ["This model missed our pass mark against published processes (70% of each outcome right, and temperatures within 50 K, better than guessing their median and 75% in order). So did an earlier version, whose cases guided its changes. It ran at its own doses, on flat faces, and is fitted to no case, but wasn't built blind to any. Growth counted, self-limited or not, at any temperature that the paper tried, unless one foreign solid stayed favoured. The figures are rev-vdW-DF2's. Its new cases are too few for a pass. Of 6 processes that grew the metal, it grew it in 3, but all of those are just old cases with one more dose. In 6 that grew an oxide or a nitride, it grew no metal, but nothing else either. For 7 precursors, its temperatures of decomposition were a mean 219 K from the published ones (42% of the absolute temperature; +162 K with its sign), or 120 K (23%; +40 K) if their carbon can become graphite, against 85 K for guessing their median. Many of the published ones are only upper bounds, and one is disputed. On the old cases, which are no test of the changes, it grew the metal in 19 of the 24 that did (RPBE in 4, and rev-vdW-DF2 in 2 if every adsorbate crowds every other), and wrongly in 3 of the 11 that didn't. It was off by 78 K (16%; +58 K) in 18 lowest reported temperatures of growth, against 47 K for guessing, and by 267 K (50%; +255 K) in 8 of decomposition, or 126 K (24%; +37 K) with graphite, against 86 K. Temperatures outside 50 to 650 °C count as those ends, and without graphite 9 of the 15 precursors didn't decompose below 650 °C. Most of the processes that grew the metal burn the ligands of Ru, Rh or Ir, and none confirms the model's growth from a chloride, or of a silicide or an aluminide.", "Against the tabulated enthalpies of 26 whole reactions of 12 precursors (halides, carbonyls and RuO₄), for each molecule of precursor, the mean absolute error was 1.57 eV (47% of the mean size) in rev-vdW-DF2, 1.59 (47%) in r²SCAN+rVV10, 1.94 (57%) in optB88-vdW and 1.76 (52%) in RPBE. Every one was too far uphill in every method, so the methods' spread doesn't show this error. VASP repeated three of them in all but RPBE, and was a further 0.05 to 0.36 eV uphill (2% to 13% of the error). In rev-vdW-DF2, 93 differences between them of over 0.3 eV (5.1 on average) were 15% off, and 95% had the right sign. So rev-vdW-DF2 missed our pass mark (0.5 eV and 15%). For 3 that burn two precursors' ligands, the mean absolute error was 5.53 eV (8.9% of the mean size) in rev-vdW-DF2, 4.46 (7.1%) in r²SCAN+rVV10, 5.67 (9.1%) in optB88-vdW and 4.88 (7.8%) in RPBE. So rev-vdW-DF2 missed our pass mark (the same).", "Against 15 barriers of small molecules on Ru, Rh, Ir and NiAl, derived from measurements (three are those of functionals that match molecular beams, one of them RPBE), the mean absolute error was 0.41 eV (46% of the mean size) in rev-vdW-DF2, 0.50 (55%) in r²SCAN+rVV10, 0.35 (39%) in optB88-vdW and 0.16 (18%) in RPBE. On average rev-vdW-DF2 put the 7 from the gas 0.56 eV (77%) too low, the 5 splittings on the surface 0.29 eV (31%) too low and the 3 recombinations 0.28 eV (22%) too high. In rev-vdW-DF2, 29 differences between them of over 0.2 eV (0.87 on average) were 58% off, and 86% had the right sign. So rev-vdW-DF2 missed our pass mark (0.2 eV and 25%, with differences under 50% off and 85% right in sign). RPBE met it. Trends between faces are barely tested. No measured case had a halogen, a precursor or a large ligand, or was on Mo or a silicide.", "Against 9 binding energies of H, O and small molecules on Ru, Rh and Ir, derived from measurements, the mean absolute error was 0.33 eV (29% of the mean size) in rev-vdW-DF2, 0.49 (43%) in r²SCAN+rVV10, 0.33 (29%) in optB88-vdW and 0.29 (25%) in RPBE. In rev-vdW-DF2, all of them were too strong. RPBE's error is mostly that of NH₃ and two alkanes, which it binds too weakly or not at all. In rev-vdW-DF2, 7 differences between them of over 0.2 eV (0.61 on average) were 25% off, and 100% had the right sign. So rev-vdW-DF2 missed our pass mark (0.2 eV and 25%, with differences under 50% off and 85% right in sign). Trends between faces are barely tested. No measured case had a halogen, a precursor or a large ligand, or was on Mo or a compound."], "this_network": {"fragments": 54, "steps": {"with a saddle": 81}, "layers": 11}, "how_steps_are_given": "Each functional's list is the reaction energy and the barrier (electronic, in eV), and log10 of the rate constant per second at 200, 300 and 400 °C. All are for the bare face, and count from reactants that lie apart, so crowding changes them. A rate is the constant times each reactant's coverage, and a landing's is for one site at its dose's pressure. The bonds and the prefactor are rev-vdW-DF2's, and the prefactor goes with the electronic barrier at 300 °C. The lists of fastest steps rank only scissions, chosen transfers and desorption, and not additions or most other reverse steps, which may be faster.", "cycle": {"simulation": "rev-vdW-DF2's at 225 °C", "outcome": "unlimited growth, with solid C favoured", "its last cycle's balance for each Rh atom, to two figures, without traces but with side reactions, which an endless supply of gas can make huge": "Rh(acac)(CO)2(g) + 92000 HCHO(g) → Rh(s) + 0.29 CH2CO(g) + 0.12 C2H4(g) + 1.2 C2H2(g) + 92000 CO(g) + 92000 H2(g)", "doubt": "For its gases to leave at 225 °C, the model's crowding has to weaken their binding: C2H2's by at least 1.0 eV. On a real face they may stay, or react in another way.", "route": "One closed route along that cycle's net flows, for one unit of Rh. Others run beside it, so its net reaction needn't be the balance. On balance this route takes up no HCHO.", "net": {"reaction": "Rh(acac)(CO)2(g) → Rh(s) + 3/2 C2H2(g) + 4 CO(g) + 2 H2(g)", "electronic energy, and free energy at 200, 300 and 400 °C with each gas at 1 bar, in eV": {"rev-vdW-DF2": [8.03, 2.73, 1.8, 0.86], "r²SCAN+rVV10": [8.67, 3.37, 2.44, 1.5], "optB88-vdW": [7.82, 2.52, 1.59, 0.65], "RPBE": [7.28, 1.98, 1.04, 0.11]}, "agreement": "The functionals agree on the sign at 300 °C, where they differ by up to 1.40 eV, or 82% of its mean size.", "by_other_methods": {"about": "Enthalpy at 298 K, partly from measurement. The gases and the solid's free atoms are in each method, in Gaussians, with rev-vdW-DF2's vibrations. The atoms condense by their elements' measured enthalpies of sublimation (CRC Handbook, 2000), and a compound forms from its elements in rev-vdW-DF2. It has no spin–orbit coupling, whose lowering of a heavy atom would put deposition further downhill. No rate or simulation uses it. Against the tabulated enthalpies of 12 reductions of gaseous halides and oxides by H₂, the mean absolute error was 0.46 eV (20% of the mean size) in ωB97M-V, 0.55 (23%) in ωB97M(2) and 0.35 (15%) in CCSD(T). So ωB97M-V missed our pass mark (0.5 eV and 15%). On the 26 reactions by which the slabs' methods were checked, the mean absolute error was 0.72 eV (21% of the mean size) in ωB97M-V, 0.85 (25%) in ωB97M(2) and 0.32 (9.4%) in CCSD(T). On the 3 that burn ligands, the mean absolute error was 1.68 eV (2.7% of the mean size) in ωB97M-V, 1.68 (2.7%) in ωB97M(2) and 0.32 (2.1%) in CCSD(T) (on the 1 that gave a value). No scored case had Rh or Ir.", "enthalpy_at_25_°C_eV": {"CCSD(T)": 5.59, "ωB97M-V": 5.53, "ωB97M(2)": 6.01}}}, "doses": [{"dose": "Rh(acac)(CO)2", "sum": "Rh(acac)(CO)2(g) → Rh(s) + 3/2 C2H2(g) + 4 CO(g) + 2 H2(g)", "steps": [{"step": "Rh(acac)(CO)2(g) → Rh(acac)(CO)2*", "rev-vdW-DF2": [-3.27, 0.0, 3.7, 3.7, 3.6], "r²SCAN+rVV10": [-3.95, 0.0, 3.7, 3.7, 3.6], "optB88-vdW": [-3.27, 0.0, 3.7, 3.7, 3.6], "RPBE": [-0.67, 0.0, 3.7, 3.1, 2.4]}, {"step": "Rh(acac)(CO)2* → Rh(CH3C(O)CHC(CH2)O)(CO)2* + H*", "rev-vdW-DF2": [-0.44, 0.35, 10.5, 10.9, 11.2], "r²SCAN+rVV10": [-0.55, 0.33, 10.7, 11.1, 11.4], "optB88-vdW": [-0.37, 0.43, 9.6, 10.2, 10.6], "RPBE": [-0.31, 0.42, 9.7, 10.3, 10.7], "bonds_at_the_saddle": "C–H 1.41 Å", "log10_prefactor": 14.0}, {"step": "Rh(CH3C(O)CHC(CH2)O)(CO)2* → Rh(CO)2* + CH3C(O)CHC(CH2)O*", "note": "Its top is the highest of several saddles.", "rev-vdW-DF2": [0.36, 1.0, 3.4, 5.2, 6.5], "r²SCAN+rVV10": [0.27, 1.09, 2.4, 4.4, 5.8], "optB88-vdW": [0.47, 1.01, 3.3, 5.2, 6.5], "RPBE": [0.46, 0.9, 4.5, 6.1, 7.3], "bonds_at_the_saddle": "Rh–O 2.11 Å", "log10_prefactor": 14.0}, {"step": "CH3C(O)CHC(CH2)O* → CH2C(O)CHC(CH2)O* + H*", "rev-vdW-DF2": [-0.4, 0.26, 10.7, 10.9, 11.1], "r²SCAN+rVV10": [-0.52, 0.2, 11.3, 11.4, 11.6], "optB88-vdW": [-0.29, 0.39, 9.3, 9.8, 10.2], "RPBE": [-0.12, 0.52, 7.9, 8.7, 9.2], "bonds_at_the_saddle": "C–H 1.44 Å", "log10_prefactor": 13.2}, {"step": "CH2C(O)CHC(CH2)O* → CH2C(O)CHC(CH)O* + H*", "rev-vdW-DF2": [0.54, 1.13, 3.2, 5.1, 6.4], "r²SCAN+rVV10": [0.63, 1.24, 2.0, 4.1, 5.5], "optB88-vdW": [0.62, 1.2, 2.4, 4.4, 5.8], "RPBE": [0.38, 0.99, 4.7, 6.3, 7.4], "bonds_at_the_saddle": "C–H 1.58 Å", "log10_prefactor": 15.0}, {"step": "CH2C(O)CHC(CH)O* → CH2C(O)CHCO* + CH*", "rev-vdW-DF2": [-0.68, 0.52, 7.8, 8.7, 9.4], "r²SCAN+rVV10": [-0.86, 0.52, 7.8, 8.7, 9.4], "optB88-vdW": [-0.59, 0.6, 7.0, 8.1, 8.8], "RPBE": [-0.45, 0.65, 6.4, 7.6, 8.4], "bonds_at_the_saddle": "C–C 1.82 Å", "log10_prefactor": 13.3}, {"step": "CH2C(O)CHCO* → CH2C(CH)O* + CO*", "rev-vdW-DF2": [-0.26, 0.82, 5.4, 6.9, 7.9], "r²SCAN+rVV10": [-0.28, 0.91, 4.4, 6.1, 7.3], "optB88-vdW": [-0.23, 0.81, 5.5, 7.0, 8.0], "RPBE": [-0.44, 0.6, 7.7, 8.8, 9.6], "bonds_at_the_saddle": "C–C 1.83 Å", "log10_prefactor": 14.1}, {"step": "CH2C(CH)O* → CH2C(C)O* + H*", "rev-vdW-DF2": [-0.1, 0.45, 10.3, 10.9, 11.4], "r²SCAN+rVV10": [-0.17, 0.56, 9.1, 10.0, 10.6], "optB88-vdW": [-0.02, 0.47, 10.1, 10.8, 11.3], "RPBE": [-0.04, 0.23, 12.6, 12.9, 13.1], "bonds_at_the_saddle": "C–H 1.55 Å", "log10_prefactor": 14.9}, {"step": "Rh(CO)2* → Rh(CO)* + CO*", "rev-vdW-DF2": [0.16, 0.29, 10.0, 10.6, 11.0], "r²SCAN+rVV10": [0.25, 0.35, 9.4, 10.1, 10.5], "optB88-vdW": [0.13, 0.24, 10.6, 11.0, 11.4], "RPBE": [0.0, 0.12, 11.8, 12.0, 12.2], "bonds_at_the_saddle": "Rh–O 3.14 Å", "log10_prefactor": 13.1}, {"step": "CH2C(C)O* → CH2CO* + C*", "rev-vdW-DF2": [-0.29, 0.55, 8.4, 9.3, 10.0], "r²SCAN+rVV10": [-0.39, 0.65, 7.3, 8.5, 9.3], "optB88-vdW": [-0.27, 0.54, 8.5, 9.4, 10.1], "RPBE": [-0.27, 0.39, 10.1, 10.8, 11.2], "bonds_at_the_saddle": "C–C 1.99 Å", "log10_prefactor": 14.2}, {"step": "CH2CO* → CHCO* + H*", "rev-vdW-DF2": [-0.17, 0.5, 9.6, 10.3, 10.8], "r²SCAN+rVV10": [-0.14, 0.56, 8.9, 9.7, 10.3], "optB88-vdW": [-0.12, 0.55, 9.0, 9.8, 10.4], "RPBE": [-0.26, 0.4, 10.6, 11.2, 11.6], "bonds_at_the_saddle": "C–H 1.54 Å", "log10_prefactor": 14.7}, {"step": "CHCO* → CO* + CH*", "rev-vdW-DF2": [-1.19, 0.24, 11.0, 11.4, 11.7], "r²SCAN+rVV10": [-1.33, 0.2, 11.4, 11.8, 12.0], "optB88-vdW": [-1.13, 0.32, 10.1, 10.7, 11.0], "RPBE": [-1.11, 0.31, 10.2, 10.8, 11.1], "bonds_at_the_saddle": "C–C 1.59 Å", "log10_prefactor": 13.5}, {"step": "Rh(CO)* → Rh* + CO*", "rev-vdW-DF2": [0.14, 0.35, 9.2, 9.9, 10.3], "r²SCAN+rVV10": [0.17, 0.31, 9.6, 10.2, 10.6], "optB88-vdW": [0.18, 0.34, 9.3, 9.9, 10.4], "RPBE": [0.25, 0.42, 8.5, 9.3, 9.8], "bonds_at_the_saddle": "Rh–C 2.54 Å", "log10_prefactor": 12.9}, {"step": "CO* → CO(g)", "times": "4", "rev-vdW-DF2": [2.1, 2.1, -5.7, -1.9, 0.7], "r²SCAN+rVV10": [2.3, 2.3, -7.8, -3.7, -0.8], "optB88-vdW": [2.0, 2.0, -4.6, -1.0, 1.5], "RPBE": [1.58, 1.58, -0.2, 2.7, 4.6], "log10_prefactor": 16.6}, {"step": "C* + H* → CH*", "rev-vdW-DF2": [-0.28, 0.74, 5.5, 6.9, 7.8], "r²SCAN+rVV10": [-0.17, 0.82, 4.7, 6.2, 7.3], "optB88-vdW": [-0.35, 0.74, 5.5, 6.9, 7.9], "RPBE": [-0.37, 0.73, 5.6, 7.0, 8.0], "bonds_at_the_saddle": "C–H 1.61 Å", "log10_prefactor": 13.4}, {"step": "2 CH* → C2H2*", "times": "3/2", "rev-vdW-DF2": [0.46, 1.14, 0.6, 2.8, 4.3], "r²SCAN+rVV10": [0.57, 1.21, -0.1, 2.1, 3.7], "optB88-vdW": [0.4, 1.13, 0.7, 2.9, 4.4], "RPBE": [0.4, 1.13, 0.8, 2.9, 4.4], "bonds_at_the_saddle": "C–C 2.31 Å", "log10_prefactor": 12.8}, {"step": "C2H2* → C2H2(g)", "times": "3/2", "rev-vdW-DF2": [2.86, 2.86, -13.0, -7.8, -4.2], "r²SCAN+rVV10": [3.15, 3.15, -16.1, -10.4, -6.4], "optB88-vdW": [2.71, 2.71, -11.5, -6.6, -3.1], "RPBE": [2.1, 2.1, -5.0, -1.2, 1.5], "log10_prefactor": 17.3}, {"step": "2 H* → H2*, with no saddle by assumption", "times": "2", "note": "Many starts of H2* fell apart as they relaxed on the learned potential PET-MAD, so the simulation lets it split and rejoin with no saddle, beside any path that has one. DFT didn't test that.", "reaction_energy_eV": {"rev-vdW-DF2": 0.57, "r²SCAN+rVV10": 0.62, "optB88-vdW": 0.53, "RPBE": 0.53}}, {"step": "H2* → H2(g)", "times": "2", "rev-vdW-DF2": [0.47, 0.47, 9.4, 10.2, 10.7], "r²SCAN+rVV10": [0.65, 0.65, 7.4, 8.6, 9.3], "optB88-vdW": [0.39, 0.39, 10.3, 10.9, 11.3], "RPBE": [0.22, 0.22, 12.0, 12.3, 12.6], "log10_prefactor": 14.3}, {"step": "Rh* → Rh(s)", "reaction_energy_eV": {"rev-vdW-DF2": -1.55, "r²SCAN+rVV10": -1.62, "optB88-vdW": -1.47, "RPBE": -1.36}}]}]}, "competing_reactions": {"fastest_steps_of_each_reactant_and_ligand": {"Rh(acac)(CO)2*": [{"step": "Rh(acac)(CO)2* → Rh(acac)(CO)* + CO*", "rev-vdW-DF2": [-0.12, 0.24, 10.6, 11.0, 11.3], "r²SCAN+rVV10": [-0.1, 0.23, 10.6, 11.1, 11.4], "optB88-vdW": [-0.08, 0.25, 10.5, 10.9, 11.3], "RPBE": [-0.17, 0.24, 10.6, 11.0, 11.3], "bonds_at_the_saddle": "Rh–C 2.66 Å", "log10_prefactor": 13.1}, {"step": "Rh(acac)(CO)2* → Rh(CH3C(O)CHC(CH2)O)(CO)2* + H*", "values": "as above"}, {"step": "Rh(acac)(CO)2* → Rh(CO)2* + acac*", "note": "Its top is the highest of several saddles.", "rev-vdW-DF2": [0.21, 0.96, 3.4, 5.1, 6.4], "r²SCAN+rVV10": [0.13, 0.95, 3.4, 5.2, 6.4], "optB88-vdW": [0.35, 0.98, 3.1, 4.9, 6.2], "RPBE": [0.41, 0.9, 4.0, 5.6, 6.8], "bonds_at_the_saddle": "Rh–O 2.63 Å", "log10_prefactor": 13.6}, {"step": "Rh(acac)(CO)2* → Rh(acac)(CO)2(g)", "rev-vdW-DF2": [3.27, 3.27, -15.3, -9.2, -5.0], "r²SCAN+rVV10": [3.95, 3.95, -22.5, -15.2, -10.1], "optB88-vdW": [3.27, 3.27, -15.3, -9.3, -5.0], "RPBE": [0.67, 0.67, 12.4, 13.1, 13.1], "log10_prefactor": 19.5}], "HCHO*": [{"step": "HCHO* → HCO* + H*", "rev-vdW-DF2": [-0.52, 0.13, 13.0, 13.0, 13.1], "r²SCAN+rVV10": [-0.57, 0.11, 13.0, 13.1, 13.1], "optB88-vdW": [-0.43, 0.22, 12.1, 12.3, 12.5], "RPBE": [-0.49, 0.14, 13.0, 13.0, 13.1], "bonds_at_the_saddle": "C–H 1.40 Å", "log10_prefactor": 14.2}, {"step": "HCHO* → HCHO(g)", "rev-vdW-DF2": [1.13, 1.13, 6.0, 7.9, 9.3], "r²SCAN+rVV10": [1.4, 1.4, 3.2, 5.6, 7.3], "optB88-vdW": [1.11, 1.11, 6.2, 8.1, 9.4], "RPBE": [0.34, 0.34, 13.0, 13.1, 13.1], "log10_prefactor": 17.9}, {"step": "HCHO* → CH2* + O*", "rev-vdW-DF2": [-0.33, 1.1, 2.1, 4.1, 5.5], "r²SCAN+rVV10": [-0.43, 1.14, 1.7, 3.7, 5.2], "optB88-vdW": [-0.24, 1.08, 2.3, 4.2, 5.6], "RPBE": [-0.23, 1.13, 1.8, 3.9, 5.3], "bonds_at_the_saddle": "C–O 2.04 Å", "log10_prefactor": 13.8}], "acac*": [{"step": "acac* → CH3C(O)CHC(CH2)O* + H*", "rev-vdW-DF2": [-0.29, 0.39, 10.5, 11.1, 11.4], "r²SCAN+rVV10": [-0.41, 0.32, 11.2, 11.6, 11.9], "optB88-vdW": [-0.25, 0.46, 9.8, 10.4, 10.9], "RPBE": [-0.26, 0.43, 10.1, 10.7, 11.2], "bonds_at_the_saddle": "C–H 1.42 Å", "log10_prefactor": 14.5}], "CO*": [{"step": "CO* → CO(g)", "values": "as above"}, {"step": "CO* → C* + O*", "rev-vdW-DF2": [0.96, 2.8, -16.9, -11.8, -8.2], "r²SCAN+rVV10": [0.79, 2.83, -17.2, -12.1, -8.4], "optB88-vdW": [1.0, 2.84, -17.4, -12.2, -8.5], "RPBE": [1.24, 3.04, -19.5, -13.9, -10.0], "bonds_at_the_saddle": "C–O 1.86 Å", "log10_prefactor": 12.8}]}, "the_precursor_alone": {"about": "One dose and purge of the precursor on the clean face at 400 °C, in rev-vdW-DF2's simulation.", "gases_given_off_less_taken_up_per_nm2": {"CO(g)": 180, "H2(g)": 93, "C2H2(g)": 57, "Rh(acac)(CO)2(g)": -51, "CH2CO(g)": 30}, "left_on_each_nm2": {"C2*": 4.8, "C*": 1.1, "CHC*": 0.07}, "one_of_its_routes": "Rh(acac)(CO)2(g) → Rh(s) + CH2CO(g) + C2H2(g) + 3 CO(g) + 3/2 H2(g)", "steps": [{"step": "Rh(acac)(CO)2(g) → Rh(acac)(CO)2*", "values": "as above"}, {"step": "Rh(acac)(CO)2* → Rh(CH3C(O)CHC(CH2)O)(CO)2* + H*", "values": "as above"}, {"step": "Rh(CH3C(O)CHC(CH2)O)(CO)2* → Rh(CO)2* + CH3C(O)CHC(CH2)O*", "values": "as above"}, {"step": "CH3C(O)CHC(CH2)O* → CH2C(O)CHC(CH2)O* + H*", "values": "as above"}, {"step": "CH2C(O)CHC(CH2)O* → CH2C(O)CHC(CH)O* + H*", "values": "as above"}, {"step": "CH2C(O)CHC(CH)O* → CH2C(O)CHCO* + CH*", "values": "as above"}, {"step": "CH2C(O)CHCO* → CH2C(CH)O* + CO*", "values": "as above"}, {"step": "CH2C(CH)O* → CH2C(C)O* + H*", "values": "as above"}, {"step": "Rh(CO)2* → Rh(CO)* + CO*", "values": "as above"}, {"step": "CH2C(C)O* → CH2CO* + C*", "values": "as above"}, {"step": "CH2CO* → CH2CO(g)", "rev-vdW-DF2": [1.78, 1.78, -0.5, 2.7, 4.9], "r²SCAN+rVV10": [2.08, 2.08, -3.7, 0.0, 2.6], "optB88-vdW": [1.71, 1.71, 0.2, 3.3, 5.4], "RPBE": [0.81, 0.81, 9.8, 11.2, 12.1], "log10_prefactor": 18.3}, {"step": "Rh(CO)* → Rh* + CO*", "values": "as above"}, {"step": "CO* → CO(g)", "times": "3", "values": "as above"}, {"step": "C* + H* → CH*", "values": "as above"}, {"step": "2 CH* → C2H2*", "values": "as above"}, {"step": "C2H2* → C2H2(g)", "values": "as above"}, {"step": "2 H* → H2*", "times": "3/2", "rev-vdW-DF2": [0.57, 0.59, 7.6, 8.9, 9.8], "r²SCAN+rVV10": [0.62, 0.63, 7.1, 8.5, 9.4], "optB88-vdW": [0.53, 0.57, 8.1, 9.3, 10.1], "RPBE": [0.53, 0.55, 8.1, 9.3, 10.1], "bonds_at_the_saddle": "H–H 1.17 Å", "log10_prefactor": 14.1}, {"step": "H2* → H2(g)", "times": "3/2", "values": "as above"}, {"step": "Rh* → Rh(s)", "values": "as above"}]}, "by_thermodynamics": {"about": "Each reactant's most favourable overall reaction by itself or with the film, whatever its rate, among the calculated solids and this network's gases, by rev-vdW-DF2's free energy at 300 °C.", "Rh(acac)(CO)2": {"reaction": "Rh(acac)(CO)2(g) → Rh(s) + 13/4 C(s) + 2 CO2(g) + 7/4 CH4(g)", "electronic energy, and free energy at 200, 300 and 400 °C with each gas at 1 bar, in eV": {"rev-vdW-DF2": [-2.56, -4.16, -4.47, -4.76], "r²SCAN+rVV10": [-2.56, -4.16, -4.46, -4.75], "optB88-vdW": [-2.48, -4.07, -4.38, -4.67], "RPBE": [-2.2, -3.8, -4.1, -4.4]}, "agreement": "The functionals agree on the sign at 300 °C, where they differ by up to 0.37 eV, or 9% of its mean size."}, "HCHO": {"reaction": "HCHO(g) → 1/2 CO2(g) + 1/2 CH4(g)", "electronic energy, and free energy at 200, 300 and 400 °C with each gas at 1 bar, in eV": {"rev-vdW-DF2": [-1.35, -1.21, -1.19, -1.17], "r²SCAN+rVV10": [-1.45, -1.31, -1.29, -1.28], "optB88-vdW": [-1.33, -1.19, -1.17, -1.15], "RPBE": [-1.36, -1.22, -1.21, -1.19]}, "agreement": "The functionals agree on the sign at 300 °C, where they differ by up to 0.12 eV, or 10% of its mean size."}}, "decomposition_in_the_gas": {"method": "Single points in Gaussian bases in our DFT code, on PBE0-D3(BJ) structures, for the single steps that a search with the learned potential OrbMol-v2 found likeliest. Saddles have transition-state theory's rates, and bonds that break without one a ceiling, from rejoining at every collision. The rates are for 10 Pa of the vapour in 100 Pa of N2, and are forward ones alone, so less is lost where the products rejoin. Surfaces, chains and routes of several steps aren't counted, and can be far faster. Against 5 measured rates of silanes' and aluminium alkyls' eliminations at high pressure, the rates were off by a mean factor of 18.1 in ωB97M-V, 19.8 in PBE0-D3(BJ) and 86.0 in r²SCAN-D4. As free-energy barriers, in ωB97M-V, 8 differences between them of over 0.2 eV (0.68 on average) were 29% off, and 100% had the right sign. So ωB97M-V missed our pass mark (tenfold, with differences under 50% off and 85% right in sign). No transition metal's rate was checked, nor the slowing at low pressure. These rates aren't in the simulation.", "Rh(acac)(CO)2": {"no_result": "It isn't given here."}, "HCHO": {"fastest_at_400_°C": "HCHO → CO + H2", "log10 of the calculated channels' forward rate per second at 200, 300 and 400 °C": {"ωB97M-V": [-27.2, -20.6, -16.0], "PBE0-D3(BJ)": [-26.6, -20.1, -15.5], "r²SCAN-D4": [-25.1, -18.9, -14.5], "ωB97M(2)": [-28.1, -21.3, -16.5], "CCSD(T)": [-27.1, -20.5, -15.9]}}}}, "simulated_growth": {"about": "Simulated every 25 °C. Growth is the metal's atoms a nm² in the last cycle, and counts from 0.15. It's unlimited, as in chemical vapour deposition, if it's over 30 or if a dose of the precursor by itself still deposits over a quarter as much after 200 to 1,900 s of it, on the shared steps, which lack any traps or routes that this cycle's add. That deposit may then still be changing, by tenfold or more. What one reactant deposits otherwise is named at about that share, and etching is a net loss of the metal. Such rates assume an endless supply of gas. Self-limited growth needn't be saturated, since the cycle may clear the residues that stop a reactant by itself. A window is where growth is self-limited, the metal's share of the deposit is within 9 at.% of the film's, the precursor doesn't go on depositing with its residues, and no foreign solid is named. One is named only if it's favoured at the end of every dose (in unlimited growth, of the precursor's), among the elements and the incomplete set of compounds, nearly all binary, that were calculated. The face also has to hold over one atom a nm² of each of its foreign elements, even if only in whole ligands, so a solid may be favoured within a window too. Of several, the one that gains most for each of its atoms is named, though another may be more stable. All four functionals put every checked deposition from a halide, a carbonyl or RuO4 too far uphill, by about half of its enthalpy's mean size, so a lack of growth, or etching, may be false even where they agree.", "doubt": "The precursor's carbon has no sink in the model's main runs, so any that stays shuts the face, and limits the growth by assumption. A lack of deposition by the precursor alone, or a window's upper end, is therefore no sign that it's stable. In the other limit, if its carbon can also become graphite with no barrier, which may be too easy, the precursor alone first goes on depositing at 150 °C in rev-vdW-DF2. Only bare C atoms and chains become graphite, so any other fragments can jam the face, and delay that by over 100 K. Near or below the simulated amounts of CHC*, DFT's layers rebuild the face or react, so their saturation is unsure, and a real face may go on reacting.", "rev-vdW-DF2": {"outcomes": {"50 to 200 °C": "no growth of Rh, with solid C favoured", "225 to 650 °C": "unlimited growth, with solid C favoured"}, "°C": [100, 150, 200, 250, 300, 350, 400], "Rh in a cycle": [0, 0, 0.041, 0.55, 3.3, 15, 51], "Rh from the precursor alone, with no sink for its carbon": [0.0079, 0, 0.009, 0.26, 1.7, 11, 47], "Rh from the precursor alone, if its residues can form solids, and its carbon graphite, with no barrier": [0.013, 1.1, 26, 460, 4900, 30000, 100000], "still_changing_in_the_last_cycle": "125 °C", "C left in broken ligands by its first dose": [5.2, 6.8, 14, 12, 11, 11, 11], "at_200_°C_where_the_cycles_give_no_growth": {"left_on_each_nm2": {"CH3C*": 4.6, "CH*": 1.5, "CHC*": 1.3, "CCO*": 0.2}, "most_limiting_step": "C2H2* → C2H2(g), in the dose and purge of HCHO. Its barrier on the bare face is 2.86 eV. Made ten times faster both ways, it raises the growth a few cycles later from 0.041 to 0.23, the most of 21 tried that pile up no residue. Over the last 20 of 200 more cycles the mean growth is 0.23 with that haste, and 0.041 without."}}, "r²SCAN+rVV10": {"outcomes": {"50 to 225 °C": "no growth of Rh, with solid C favoured", "250 to 325 °C": "self-limited growth, with solid C favoured", "350 to 650 °C": "unlimited growth, with solid C favoured"}, "°C": [100, 150, 200, 250, 300, 350, 400], "Rh in a cycle": [0, 0.0083, 0.051, 0.4, 2.5, 7.0, 19], "Rh from the precursor alone, with no sink for its carbon": [0, 0.029, 0, 0.042, 0.4, 2.4, 14], "Rh from the precursor alone, if its residues can form solids, and its carbon graphite, with no barrier": [0.0082, 0.077, 3.3, 69, 860, 7000, 40000], "still_changing_in_the_last_cycle": "150 °C", "earlier_cycles_that_did_grow_where_the_last_doesn't,_if_ten_or_more": {"175 °C": 10}, "C left in broken ligands by its first dose": [8.6, 6.2, 9.4, 14, 12, 12, 12], "at_225_°C_where_the_cycles_give_no_growth": {"left_on_each_nm2": {"CH3C*": 5.4, "CH*": 1.4, "CHC*": 0.9, "H*": 0.077}, "most_limiting_step": "C2H2* → C2H2(g), in the dose and purge of HCHO. Its barrier on the bare face is 3.15 eV. Made ten times faster both ways, it raises the growth a few cycles later from 0.14 to 0.53, the most of 22 tried that pile up no residue. Over the last 20 of 200 more cycles the mean growth is 0.53 with that haste, and 0.14 without."}}, "optB88-vdW": {"outcomes": {"50 to 175 °C": "no growth of Rh, with solid C favoured", "200 to 650 °C": "unlimited growth, with solid C favoured"}, "°C": [100, 150, 200, 250, 300, 350, 400], "Rh in a cycle": [0.012, 0.0075, 0.21, 2.7, 23, 150, 510], "Rh from the precursor alone, with no sink for its carbon": [0.021, 0, 0.16, 2.5, 22, 140, 510], "Rh from the precursor alone, if its residues can form solids, and its carbon graphite, with no barrier": [0.02, 2.9, 15, 160, 2500, 26000, 120000], "C left in broken ligands by its first dose": [9.2, 9.7, 15, 12, 11, 10, 10], "at_175_°C_where_the_cycles_give_no_growth": {"left_on_each_nm2": {"CH3C*": 6.9, "CH*": 0.46, "CHC*": 0.28, "CH2C*": 0.12}, "most_limiting_step": "C2H2* → C2H2(g), in the dose and purge of HCHO. Its barrier on the bare face is 2.71 eV. Made ten times faster both ways, it raises the growth a few cycles later from 0.038 to 0.2, the most of 18 tried that pile up no residue. Over the last 20 of 200 more cycles the mean growth is 0.2 with that haste, and 0.038 without."}}, "RPBE": {"outcomes": {"50 to 650 °C": "no growth of Rh, with solid C favoured"}, "°C": [100, 150, 200, 250, 300, 350, 400], "Rh in a cycle": [0, 0, 0, 0, 0.0054, 0.019, 0.03], "Rh from the precursor alone, with no sink for its carbon": [0.0064, 0, 0, 0, 0, 0, 0], "Rh from the precursor alone, if its residues can form solids, and its carbon graphite, with no barrier": [0.021, 0.55, 3.9, 23, 150, 210, 120], "C left in broken ligands by its first dose": [1.8, 1.8, 2.5, 3.0, 2.8, 2.6, 2.5], "at_400_°C_where_the_cycles_give_no_growth": {"left_on_each_nm2": {"C*": 3.4}, "most_limiting_step": "C2H2* → C2H2(g), in the dose and purge of HCHO. Its barrier on the bare face is 2.10 eV. Made ten times faster both ways, it raises the growth a few cycles later from 0.03 to 0.089, the most of 22 tried that pile up no residue. Over the last 20 of 200 more cycles the mean growth is 0.089 with that haste, and 0.03 without."}}, "rev-vdW-DF2, if every adsorbate crowds every other": {"50 to 200 °C": "no growth of Rh, with solid C favoured", "225 to 650 °C": "unlimited growth, with solid C favoured"}}, "one_simulated_cycle": {"about": "Cycle 6 of rev-vdW-DF2's simulation at 225 °C, on each nm². Only the largest amounts are given.", "doses": [{"dose": "Rh(acac)(CO)2", "gases_given_off_less_taken_up": {"H2(g)": 0.88, "CO(g)": 0.7, "Rh(acac)(CO)2(g)": -0.19, "C2H2(g)": 0.13, "CH2CO(g)": 0.051}, "left_after_its_purge": {"CHC*": 3.2, "CH3C*": 2.1, "CH*": 1.5, "C2*": 0.19, "CH2C*": 0.073}}, {"dose": "HCHO", "gases_given_off_less_taken_up": {"HCHO(g)": -17000, "CO(g)": 17000, "H2(g)": 17000, "C2H2(g)": 0.1, "C2H4(g)": 0.022, "CH4(g)": 0.0059}, "left_after_its_purge": {"CHC*": 2.6, "CH3C*": 2.4, "CH*": 1.9, "C2*": 0.12, "CH2C*": 0.077}}]}, "simulated_window_up_to_400_°C": {"rev-vdW-DF2": "none", "r²SCAN+rVV10": "none", "optB88-vdW": "none", "RPBE": "none", "agreement": "No functional has one.", "rev-vdW-DF2, if every adsorbate crowds every other": "none", "self-limited growth, without the window's other conditions": {"rev-vdW-DF2": "none", "r²SCAN+rVV10": "250 to 325 °C", "optB88-vdW": "none", "RPBE": "none"}}}